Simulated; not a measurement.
{"formula": "Ti6In2N", "space_group": "I4/mmm", "property": "surface energy and work function", "of": {"face": "(1 1 0)", "terminations": ["Ti2In2, with Ti4N at 2.16 Å beneath it as cut", "Ti4N, with Ti2In2 at 2.16 Å beneath it as cut"]}, "method": {"name": "r²SCAN on a slab", "program": "dft", "known_error": "In our r²SCAN tests on four faces of Fe and Ni, work functions were 0.25 to 1.0 eV too low, and Fe's mean surface energy matched measurement; other magnets' are untested."}, "notes": ["The slab was started in the crystal's magnetic order, and no other was tried at the face.", "The surface stress is rough: in our test on one face of a metal, it went from 0.8 to 1.9 N/m with the mesh and the thickness.", "The moments are sizes, for each element's outermost atoms, however deep those lie. Each is within a sphere whose radius is about 0.4 of its atom's shortest bond, so a change in that bond at the face changes the value by that alone.", "The cut breaks 23.8 Ti–In (2.91 to 3.07 Å), 23.8 Ti–Ti (2.82 to 3.12 Å) and 3.0 Ti–N (2.12 Å) bonds per nm², for the two new faces together.", "The slab's two sides differ, so its energy and stress are their means, and any pair of numbers is in the order of the terminations.", "The slab is bare and stoichiometric. A learned potential (PET-OMat) chose its cut and starting positions, from which r²SCAN relaxed it, with its middle held. A reconstruction may have been missed, and no other thickness was tried.", "The remaining notes are on the crystal's structure and ground state.", "r²SCAN can give a metal moments that are too large, or that the real one lacks, and can choose the wrong order."], "caution": "Some of these results are doubtful; see the notes after them.", "structure": {"cell": {"a": 6.122, "c": 7.752}, "sites": [["Ti", "4e", 0, 0, 0.2731], ["Ti", "8h", 0.2452, 0.2452, 0], ["In", "4d", 0, 0.5, 0.25], ["N", "2a", 0, 0, 0]], "relaxed_in": "r²SCAN", "starting_structure": "a calculated one from the Alexandria database", "slab": {"atoms": 54, "thickness_A": 13.0, "surface_cell": {"a": 7.75, "b": 8.66, "gamma": 90.0}}}, "values": {"mean_surface_energy_J_per_m2": 1.81, "work_function_eV": [4.16, 4.24], "mean_tensile_surface_stress_averaged_over_directions_N_per_m": 1.5, "outer_atoms_move_out_from_slab_middle_A": [{"Ti": -0.09, "In": 0.01}, {"Ti": -0.07, "N": 0.17}], "moment_within_spheres_of_topmost_atoms_μB": [{"Ti": 0.45}, {"Ti": 0.17}], "their_moment_within_spheres_in_the_crystal_μB": [{"Ti": 0.19}, {"Ti": 0.31}]}, "ground_state": {"method": "r²SCAN", "program": "dft", "energy_above_hull_meV_per_atom": 38, "magnetic_order": "ferromagnetic"}, "notes_on_the_results": {"notes": ["Those differ slightly, which adds to the error of any difference between the runs, and can by itself fail a check.", "The remaining notes are on the crystal's structure and ground state.", "The crystal's relaxation began in space group Fm-3m with 9 atoms in the primitive cell, and didn't keep that symmetry.", "The crystal lies 38 meV per atom above another structure of this formula, one built by analogy with a form of Ti₆In₂O, in space group P-3m1."]}, "run_times": {"this_property": ["The learned potential PET-OMat, first guess at the structure, which DFT may not use (18 atoms): 10 s on 4 vCPUs (AMD EPYC).", "The learned potential PET-OMat, screening and relaxations of candidate slabs, 4 runs: from 36 s (at most 96 atoms, 1 face) to 1.9 min (at most 96 atoms, 8 faces) on 16 vCPUs, summing to 5.1 min.", "r²SCAN relaxation in a fixed cell, 2 runs (54 atoms, spin-polarised, cell with vacuum, 6 steps): 3.2 min (24 k-points) and 4.4 min (25 k-points) on 16 vCPUs (AMD EPYC).", "r²SCAN single point, 6 runs (spin-polarised): from 22 s (18 atoms, 9×9×9 k-mesh) to 5.8 min (54 atoms, 54 k-points, cell with vacuum) on 16 vCPUs (AMD EPYC), summing to 14 min.", "r²SCAN relaxation in a fixed cell, with its SCF unconverged (36 atoms, 36 k-points, spin-polarised, cell with vacuum, 4 steps): 23 min on 16 vCPUs (AMD EPYC).", "r²SCAN relaxation in a fixed cell (36 atoms, 36 k-points, spin-polarised, cell with vacuum, 7 steps): 99 min on 16 vCPUs (Intel Xeon).", "Together these used 40 vCPU-hours.", "These runs were for 3 cuts of its faces together."]}}